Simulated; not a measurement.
{"formula": "Rh2In", "space_group": "Pnma", "property": "orbital make-up of the electronic states", "method": {"name": "r²SCAN, with Löwdin's projections of the states", "program": "our DFT code", "known_error": "In our tests on 61 crystals, our DFT code and VASP agreed within 0.05 eV on a centre and 1 point on a share nine times in ten, but another choice of orbitals often changes a share by 10 to 60% of itself, and typically moves a centre by 0.1 eV, or by 0.3 for an early metal's d and 0.7 for a metal's p."}, "notes": ["Our DFT code projects the states on free atoms' orbitals, made orthogonal by Löwdin's method, and our own script averages over energy, so counts and shares are approximate.", "A shell's centre is the mean energy of the middle 80% of its filled states, over all its element's atoms, and its marks are the means around their 10% and 90% points. Its count includes its share of the bonds, so a formally empty shell has one too.", "Energies are from the Fermi level, and states are counted down to −12 eV, or −17 for In 5s and In 5p. A shell may have gaps between its marks, so its centre is a mean and needn't be a level. Weight in a distant band can pull a mark far out, and the centre too.", "Densities of states are of both spins, and are converged to about 5%, except beside narrow peaks and in dips. Those at the Fermi level are averaged over about 0.1 eV, so beside a steep edge they take in its tail.", "The rest of the states lies in shells that aren't named, such as most elements' outer s, or in no orbital, as between the atoms. Most metals' empty p shells aren't projected on, so their neighbours' counts and shares take in part of that weight.", "These states are calculated without spin–orbit coupling, which would split In 5p."], "values": {"filled_shells": {"Rh 4d": {"electrons_per_atom": 8.3, "centre_eV": -2.14, "lower_mark_eV": -4.1, "upper_mark_eV": -0.4}, "In 5s": {"electrons_per_atom": 1.0, "centre_eV": -6.43, "lower_mark_eV": -8.3, "upper_mark_eV": -2.3}, "In 5p": {"electrons_per_atom": 2.0, "centre_eV": -3.59, "lower_mark_eV": -6.6, "upper_mark_eV": -1.1}}, "states_at_the_fermi_level_per_eV_per_atom": 0.93, "mean_states_per_eV_per_atom_in_ranges_from_the_fermi_level": {"−1.5 to 0 eV": 1.52, "−0.3 to 0 eV": 1.37, "0 to 0.3 eV": 0.68, "0 to 1.5 eV": 0.52}, "shares_at_the_fermi_level_percent": {"Rh 4d": 87, "In 5p": 6, "In 5s": 3, "the rest": 4}, "states_at_the_fermi_level_per_eV_per_atom_of_its_element": {"Rh 4d": 1.22, "In 5s": 0.073, "In 5p": 0.16}}, "structure": {"cell": {"a": 5.543, "b": 4.122, "c": 8.216}, "sites": [["Rh", "4c", 0.0904, 0.25, 0.2444], ["Rh", "4c", 0.1417, 0.25, 0.5737], ["In", "4c", 0.1531, 0.25, 0.9031]], "relaxed_in": "r²SCAN", "starting_structure": "a calculated one from the Alexandria database"}, "ground_state": {"method": "r²SCAN", "program": "our DFT code", "energy_above_hull_meV_per_atom": 98, "magnetic_order": "none"}, "notes_on_the_results": {"notes": ["Within 1.5 eV of the Fermi level the density of states, per eV and atom and averaged over about 0.1 eV, is highest (1.86) at −0.40 eV. Within 1.5 eV of the Fermi level it is lowest (0.32) at the upper end of that range."]}, "run_times": {"this_property": ["Our DFT code, r²SCAN single point with density of states (12 atoms, 315 k-points, 1,536-point k-mesh for the density of states): 57 s on 16 vCPUs (Intel Xeon)."]}}